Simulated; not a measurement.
{"step": "the O vacancy + H₂ → 2 H on its cations", "site": "a vacancy of O", "place": "0.4 Å into the amorphous HfSiO₄ from interface 1, the upper (001) face of Si under HfSiO₄", "stack": "HfSiO₄ on Si(001)", "series": ["the reactions of one O vacancy (at O110, a vacancy of O) in a stack of HfSiO₄ on Si(001), by the reagent", "the step the O vacancy + H₂ → 2 H on its cations, at the O vacancy of amorphous HfSiO₄ in a stack of HfSiO₄ on Si(001), by its depth at interface 1, the upper (001) face of Si under HfSiO₄"], "model": "The clean cell has 234 atoms and is 10.9 × 10.9 Å in the plane. It repeats 17 Å of Si and 16 Å of amorphous HfSiO₄, with no vacuum. The cell is a periodic stack of 17 Å of Si(001), at its own r²SCAN lattice in the plane, and 16 Å of amorphous HfSiO₄, of about 5.5 g/cm³. The channel's two faces have 24 Si–O and 4 Si–H bonds, and 2 Si–Si between their own atoms. The film has just enough oxygen to close every shell. The learned potentials NEP89 and PET-MAD melted the film and cooled it over about 160 ps, with restraints that kept the faces' chosen bonds, the layers and a small dipole, and kept it from crystallising. It was chosen from several such quenches for a clean gap and a weak field in the channel, in r²SCAN. r²SCAN made and undid 24 defects in it, to let it settle, and relaxed its atoms and its period. A real interface has many local structures, and this is only one model.", "method": "Plane-wave PAW DFT in our DFT code, with waves that fade out about a cutoff of 510 eV and end at 561, the one k-point (¼, ¼, ¼) and 0.01 eV of Gaussian smearing. A model of springs sketched routes for this step, with its possible partners and the sides from which they meet. A learned potential followed those, and proposed 2 routes. The meta-GGA r²SCAN took a single point at each one's top, and relaxed the ends of each, with all atoms free in a fixed lattice. It ran a climbing-image nudged elastic band of five inner images on 1 of them. The screened hybrid HSE06 then relaxed that route's ends and band again. The values in the double range-separated hybrid HISS are single points on HSE06's structures. The values in r²SCAN+rVV10 and the GGA RPBE are single points on r²SCAN's structures. The periodic images of each stage's fitted dipole are removed by this study's own model of layered dielectrics. Every functional's start, top and end were solved with a search for lower electronic states. This is one step at one site of one model, and another mechanism can be lower. The energies have no vibrations, tunnelling or temperature.", "known_errors": "Against 10 measured activation energies of H₂'s reaction with dangling bonds and of the H's loss, with zero-point terms, HSE06 was 0.35 eV off on average (16% of their size). That missed our marks, but beat predicting no change between like cases. The others' mean misses were: HISS 0.36 eV (17%), r²SCAN 0.39 eV (18%). At the Si and Ge of a channel, its barriers counted from H₂ in the gas were on average 0.33 eV too low (21%), and its energies to free an H atom 0.48 eV too high (18%). Some of the measured barriers count from H₂ dissolved in the oxide, which could move that first error by 0.1 eV (6%) either way. Those are all in Si, SiGe, SiC or SiO₂, and no other material's, passivant's or step's energy was checked. In 162 cases drawn at random, a wider search from another seed found a top over 0.1 eV lower in r²SCAN for 11, by up to 1.05 eV (65% of its barrier). In 124 cases, VASP's r²SCAN barrier on the same structures differed by 0.01 eV on average (0.9%). A site alone was relaxed once from the clean stack's structure, with no search for lower forms. ", "conventions": "The reaction energy is the end's less the start's. Each is this route's own local minimum, with the reactants or the products side by side, and their lowest form can lie well under it. Atoms keep their numbers in the clean stack, but for added ones and the site's own H, which follow those, and z runs across the layers. Each near atom is given in one periodic image, so a bond may cross the cell's edge. An IAO charge is an atom's charge in our DFT code's intrinsic atomic orbitals.", "bonds_in_HSE06": {"broken": ["Si99–Hf178", "H235–H236"], "formed": ["Si99–H236", "O111–Hf196", "Hf178–H235"]}, "barrier_eV": {"HSE06": 0.88, "HISS": 0.95, "r²SCAN": 0.77, "r²SCAN+rVV10": 0.75, "RPBE": 0.87}, "reverse_barrier_eV": {"HSE06": 1.04, "HISS": 1.2, "r²SCAN": 0.98, "r²SCAN+rVV10": 0.97, "RPBE": 0.9}, "reaction_energy_eV": {"HSE06": -0.16, "HISS": -0.25, "r²SCAN": -0.21, "r²SCAN+rVV10": -0.22, "RPBE": -0.03}, "eV over the neutral site alone and H₂ in the gas": {"start": {"HSE06": 0.51, "HISS": 0.47, "r²SCAN": 0.47, "r²SCAN+rVV10": 0.37, "RPBE": 0.82}, "top": {"HSE06": 1.39, "HISS": 1.42, "r²SCAN": 1.25, "r²SCAN+rVV10": 1.12, "RPBE": 1.69}, "end": {"HSE06": 0.35, "HISS": 0.22, "r²SCAN": 0.26, "r²SCAN+rVV10": 0.15, "RPBE": 0.79}}, "agreement_of_the_functionals": {"spread_of_the_barrier": "0.20 eV, or 23% of HSE06's barrier", "all_give_the_reaction_energy_one_sign": true}, "paths": {"HSE06": {"distance_along_it_angstrom": [0.0, 0.68, 1.49, 2.3, 2.95, 3.57, 4.24], "uncorrected_energy_eV": [0.0, 0.07, 0.33, 0.85, 0.32, -0.07, -0.18], "lengths_angstrom": {"Si99–Hf178": [2.83, 2.87, 3.01, 3.3, 3.5, 3.51, 3.46], "Si99–H236": [2.69, 2.54, 2.22, 1.76, 1.52, 1.51, 1.52], "O111–Hf196": [3.22, 2.95, 2.47, 2.32, 2.26, 2.25, 2.25], "Hf178–H235": [2.49, 2.39, 2.21, 1.97, 1.9, 1.9, 1.88], "H235–H236": [0.75, 0.76, 0.78, 1.1, 1.75, 2.16, 2.25]}}, "r²SCAN": {"distance_along_it_angstrom": [0.0, 0.53, 1.14, 1.75, 2.35, 3.32, 4.21], "uncorrected_energy_eV": [0.0, 0.04, 0.15, 0.4, 0.75, 0.01, -0.23], "lengths_angstrom": {"Si99–Hf178": [2.82, 2.85, 2.93, 3.07, 3.29, 3.52, 3.44], "Si99–H236": [2.7, 2.61, 2.42, 2.1, 1.76, 1.51, 1.52], "O111–Hf196": [3.19, 2.98, 2.58, 2.4, 2.31, 2.25, 2.25], "Hf178–H235": [2.47, 2.39, 2.28, 2.13, 1.96, 1.9, 1.88], "H235–H236": [0.75, 0.75, 0.76, 0.8, 1.1, 2.01, 2.25]}}}, "hydrogen's_vibrations_in_r²SCAN": {"moving_atoms_with_all_others_held": ["H235", "H236"], "harmonic_modes_per_cm": {"start": [240, 425, 495, 599, 763, 4200], "top": ["770i", 585, 1017, 1054, 1378, 1678], "end": [597, 690, 792, 960, 1525, 1947], "H₂ in the gas": [4437]}, "zero_point_energy_to_add_eV": {"barrier": {"H": -0.063, "D": -0.044}, "top_over_H₂_in_the_gas": {"H": 0.08, "D": 0.06}, "reverse_barrier": {"H": -0.05, "D": -0.035}, "reaction_energy": {"H": -0.013, "D": -0.009}}}, "rates": {"about": "Estimates as (kT/h) exp(−barrier/kT), with any zero-point term above, and with no entropy or tunnelling. They are for atoms that already lie as at that end, so the supply of a reactant isn't in them. A barrier under 0.15 eV has none, nor has a path with no top between its ends, or an end that is held or that lies over a dip. The isotope ratio is from the harmonic partition functions of the modes above. An error of 0.1 eV is a factor of 18 at 125 °C, and of 6 at 400 °C.", "forward at 125 °C": {"log10_per_second": {"HSE06": 2.6, "HISS": 1.7, "r²SCAN": 4.0, "r²SCAN+rVV10": 4.2, "RPBE": 2.7}, "spread_in_decades": 2.5, "rate_over_that_with_D_for_every_moving_H": 2.8}, "forward at 400 °C": {"log10_per_second": {"HSE06": 7.0, "HISS": 6.5, "r²SCAN": 7.9, "r²SCAN+rVV10": 8.0, "RPBE": 7.1}, "spread_in_decades": 1.5, "rate_over_that_with_D_for_every_moving_H": 2.3}, "reverse at 125 °C": {"log10_per_second": {"HSE06": 0.4, "HISS": -1.6, "r²SCAN": 1.1, "r²SCAN+rVV10": 1.3, "RPBE": 2.2}, "spread_in_decades": 3.8, "rate_over_that_with_D_for_every_moving_H": 1.7}, "reverse at 400 °C": {"log10_per_second": {"HSE06": 5.7, "HISS": 4.5, "r²SCAN": 6.2, "r²SCAN+rVV10": 6.3, "RPBE": 6.8}, "spread_in_decades": 2.3, "rate_over_that_with_D_for_every_moving_H": 1.6}}, "electrons_in_HSE06": {"gap of Si, eV": 1.13, "start": {"iao_charges": {"H235": 0.05, "H236": -0.01, "Si99": 0.31, "Hf178": 1.45}}, "top": {"iao_charges": {"H235": -0.19, "H236": -0.02, "Si99": 0.51, "Hf178": 1.46}}, "end": {"iao_charges": {"H235": -0.34, "H236": -0.17, "Si99": 0.76, "Hf178": 1.5}}}, "ends_in_HSE06": {"start": [{"atom": "H235", "bonds_angstrom": {"H236": 0.754}}, {"atom": "H236", "bonds_angstrom": {"H235": 0.754, "Hf178": 2.422}, "bond_angles_degrees": [86.5]}, {"atom": "Si99", "bonds_angstrom": {"O106": 1.671, "Si89": 2.357, "Si96": 2.372, "Hf178": 2.826}, "bond_angles_degrees": [101.3, 101.8, 107.0, 107.4, 115.3, 122.2]}, {"atom": "Hf178", "bonds_angstrom": {"O203": 1.931, "O111": 1.948, "O170": 2.155, "O171": 2.195, "H236": 2.422, "O192": 2.748, "Si99": 2.826}}], "end": [{"atom": "H235", "bonds_angstrom": {"Hf178": 1.885}}, {"atom": "H236", "bonds_angstrom": {"Si99": 1.523, "Hf178": 2.223}, "bond_angles_degrees": [133.8]}, {"atom": "Si99", "bonds_angstrom": {"H236": 1.523, "O106": 1.633, "Si89": 2.317, "Si96": 2.323}, "bond_angles_degrees": [101.5, 104.3, 106.9, 107.0, 116.5, 119.5]}, {"atom": "Hf178", "bonds_angstrom": {"H235": 1.885, "O203": 1.985, "O170": 2.101, "O111": 2.102, "H236": 2.223, "O171": 2.226, "O192": 2.262}}]}, "near_atoms_in_HSE06_angstrom": {"start": {"H236": [-0.53, 1.12, -0.23], "H235": [-0.7, 1.68, 0.25], "Si99": [-0.37, -1.55, -0.48], "Hf178": [0.55, 0.05, 1.66], "Si96": [-1.67, -0.15, -1.88], "O111": [1.87, 0.85, 0.46], "O171": [-1.07, -1.11, 2.57], "O106": [-1.47, -2.73, -0.06], "O170": [-0.79, 1.54, 2.44], "Si100": [2.75, 1.57, -0.67], "O115": [-3.15, 0.65, 1.13], "Si83": [-0.27, 1.26, -3.2], "Si91": [1.21, 2.71, -2.03], "O203": [1.92, -0.75, 2.76], "Si104": [-3.48, 0.63, -0.49], "Si89": [1.1, -2.77, -1.87], "H108": [-0.85, 3.56, 0.23], "O192": [1.47, 2.43, 2.67], "Hf134": [-2.54, 0.37, 2.99], "Si97": [-0.04, 4.24, -0.81], "Si162": [-1.13, -2.57, 3.35], "Si138": [-0.04, 2.88, 3.06], "O227": [-0.06, -3.69, 2.78], "Si102": [-2.46, -3.94, -0.56], "O109": [2.45, -3.91, 1.0], "Hf196": [3.4, 2.6, 2.69], "Si127": [3.48, -0.52, 3.19], "O223": [-0.26, 4.39, 2.45]}, "top, those over 0.1 Å from the start": {"H236": [0.0, 0.0, 0.0], "H235": [0.01, 1.09, 0.12], "Si99": [-0.39, -1.59, -0.65], "Hf178": [0.59, 0.34, 1.84], "O111": [2.31, 1.1, 0.88], "O171": [-1.0, -1.01, 2.53], "O170": [-0.95, 1.65, 2.47], "Si100": [2.87, 1.59, -0.56], "Si91": [1.24, 2.65, -1.93], "O203": [1.97, -0.61, 2.87], "O192": [1.31, 2.33, 2.78], "Si162": [-1.09, -2.5, 3.29], "Si138": [-0.17, 2.95, 3.12], "Hf196": [3.29, 2.48, 2.48], "Si127": [3.51, -0.55, 3.36]}, "end, those over 0.1 Å from the start": {"H236": [0.47, -1.35, 0.53], "H235": [0.01, 0.79, 0.06], "Si99": [-0.36, -1.74, -0.69], "Hf178": [0.56, 0.45, 1.83], "Si96": [-1.59, -0.11, -1.79], "O111": [2.27, 1.26, 0.91], "O171": [-1.02, -0.95, 2.52], "O106": [-1.42, -2.84, -0.12], "O170": [-0.98, 1.73, 2.45], "Si100": [2.88, 1.62, -0.56], "Si91": [1.28, 2.64, -1.96], "O203": [1.96, -0.59, 2.78], "Si89": [1.2, -2.89, -1.96], "H108": [-0.78, 3.43, 0.26], "O192": [1.28, 2.35, 2.83], "Si97": [-0.01, 4.15, -0.77], "Si162": [-1.1, -2.44, 3.27], "Si138": [-0.2, 3.0, 3.14], "O227": [-0.05, -3.59, 2.74], "Hf196": [3.27, 2.51, 2.49], "Si127": [3.48, -0.51, 3.32], "O223": [-0.29, 4.49, 2.47]}}, "run_times": ["r²SCAN relaxation in our DFT code (234 atoms): 97 s on 16 vCPUs (AMD EPYC).", "r²SCAN single point with a search for lower states in our DFT code, 5 runs (233 to 235 atoms): 191 to 770 s each on 16 vCPUs (AMD EPYC, Intel Xeon).", "sketches of the reaction's routes from a model of springs: 5 s on 2 vCPUs (AMD EPYC).", "searches for saddles and their ends with a learned potential, and not DFT (235 atoms): 21 s on one shared H100.", "r²SCAN single point in our DFT code, 2 runs (235 atoms): 105 to 123 s each on 16 vCPUs (AMD EPYC, AMD EPYC 9755).", "r²SCAN relaxation of a reaction's end in our DFT code, 5 runs (233 to 235 atoms): 145 to 217 s each on 16 vCPUs (Intel Xeon).", "r²SCAN elastic band in our DFT code (235 atoms): 2,071 s on 16 vCPUs (Intel Xeon).", "HSE06 relaxation in our DFT code (234 atoms): 419 s on 16 vCPUs (AMD EPYC).", "HSE06 single point with a search for lower states in our DFT code (234 atoms): 46 s on one H200.", "HSE06 relaxation of a reaction's end in our DFT code, 3 runs (233 to 235 atoms): 441 to 1,147 s each on 16 vCPUs (AMD EPYC, Intel Xeon).", "HSE06 elastic band in our DFT code (235 atoms): 2,867 s on 32 vCPUs (AMD EPYC).", "HSE06 single point with a search for lower states in our DFT code, 4 runs (233 to 235 atoms): 839 to 2,381 s each on 32 vCPUs (AMD EPYC, Intel Xeon).", "HISS single point with a search for lower states in our DFT code, 4 runs (233 to 235 atoms): 970 to 2,693 s each on 32 vCPUs (AMD EPYC, Intel Xeon).", "HISS single point with a search for lower states in our DFT code (234 atoms): 94 s on one H100.", "RPBE single point with a search for lower states in our DFT code, 5 runs (233 to 235 atoms): 86 to 394 s each on 16 vCPUs (AMD EPYC, Intel Xeon).", "r²SCAN+rVV10 single point with a search for lower states in our DFT code, 5 runs (233 to 235 atoms): 193 to 425 s each on 16 vCPUs (AMD EPYC, Intel Xeon).", "r²SCAN displacements of hydrogen in our DFT code, 3 runs (235 atoms): 504 to 524 s each on 16 vCPUs (AMD EPYC, Intel Xeon)."]}